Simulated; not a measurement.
{"formula": "FeSeS", "space_group": "Pmn2_1", "property": "phonon spectrum", "method": {"name": "harmonic phonons by finite displacements in r²SCAN", "program": "The DFT code for the forces and phonopy 4.13 for the interpolation, with our own scripts for the force constants and sums", "known_error": "In our tests of r²SCAN on insulators without moments, the highest optical frequency at Γ, without any longitudinal shift, was typically 1.3% from the measured one (91 crystals) and the entropy at 298 K 1.2% (62), with nine in ten within about 6 and 4%, but one soft polar mode was 30% too low."}, "notes": ["The force constants are from frozen waves at 10 distinct wavevectors, on a superlattice that is at least 11 Å across.", "The LO–TO splitting is from Born charges and ε∞ found by perturbation theory with r²SCAN.", "The optical frequencies at Γ are without the shift of the longitudinal modes.", "The sums over the modes are given whether or not the crystal survives to each temperature, and leave out anharmonicity and thermal expansion.", "An instability between the calculated wavevectors could be missed, as could a weak one to a uniform strain.", "The Debye temperature is that of a Debye spectrum with the same mean frequency, and can lie far from the usual one, which rests on the sound waves.", "The dispersion's lines are in the reciprocal axes of the conventional cell, and run from Γ up to the wave that doubles the primitive cell. A point with * is interpolated, which is least sure for the lowest branches, and can make a real mode imaginary. At ζ = 0 the longitudinal modes have their shift for that direction.", "Wavevectors q are in the reciprocal axes of the conventional cell."], "values": {"has_imaginary_modes": false, "highest_frequency_cm-1": 434, "optical_frequencies_at_gamma_cm-1": [165, 202, 216, 248, 252, 262, 269, 282, 302, 326, 345, 363, 364, 366, 405], "highest_longitudinal_frequency_at_gamma_cm-1": 434, "frequencies_at_zone_boundary_cm-1": {"q = (0, 1/2, 0)": [103, 113, 114, 136, 191, 199, 236, 244, 257, 282, 301, 308, 328, 350, 356, 366, 376, 428], "q = (0, 0, 1/2)": [132, 132, 145, 145, 193, 193, 245, 245, 251, 251, 293, 293, 348, 348, 363, 363, 398, 398], "q = (0, 1/2, 1/2)": [138, 138, 164, 164, 196, 196, 234, 234, 244, 244, 286, 286, 353, 353, 370, 370, 398, 398], "q = (1/2, 0, 1/2)": [155, 155, 186, 186, 233, 233, 263, 263, 275, 275, 293, 293, 318, 318, 360, 360, 372, 372], "q = (1/2, 1/2, 0)": [167, 167, 206, 206, 215, 215, 260, 260, 282, 282, 298, 298, 336, 336, 353, 353, 372, 372], "q = (1/2, 0, 0)": [168, 168, 188, 188, 219, 219, 268, 268, 275, 275, 303, 303, 322, 322, 346, 346, 380, 380], "q = (1/2, 1/2, 1/2)": [170, 170, 193, 193, 217, 217, 253, 253, 280, 280, 295, 295, 330, 330, 356, 356, 377, 377]}, "dispersion_cm-1": {"(ζ, 0, 0)": {"ζ = 0": [0, 0, 0, 165, 202, 216, 249, 252, 262, 269, 282, 302, 326, 345, 363, 366, 388, 405], "ζ = 1/8*": [46, 55, 79, 179, 202, 216, 252, 255, 262, 273, 284, 300, 327, 341, 361, 362, 389, 401], "ζ = 1/4*": [93, 108, 147, 195, 209, 214, 255, 262, 266, 280, 289, 297, 326, 331, 352, 358, 389, 392], "ζ = 3/8*": [137, 150, 193, 196, 205, 221, 258, 265, 274, 285, 297, 300, 324, 325, 341, 354, 383, 384], "ζ = 1/2": [168, 168, 188, 188, 219, 219, 268, 268, 275, 275, 303, 303, 322, 322, 346, 346, 380, 380]}, "(0, ζ, 0)": {"ζ = 0": [0, 0, 0, 165, 203, 216, 248, 252, 262, 275, 282, 308, 326, 345, 363, 364, 375, 434], "ζ = 1/8*": [28, 35, 56, 161, 194, 218, 242, 259, 260, 278, 283, 306, 326, 346, 363, 363, 376, 433], "ζ = 1/4*": [56, 68, 108, 149, 177, 218, 238, 256, 271, 271, 290, 306, 326, 349, 358, 365, 377, 431], "ζ = 3/8*": [82, 97, 131, 143, 168, 213, 237, 252, 258, 279, 297, 308, 327, 353, 353, 366, 377, 429], "ζ = 1/2": [103, 113, 114, 136, 191, 199, 236, 244, 257, 282, 301, 308, 328, 350, 356, 366, 376, 428]}, "(0, 0, ζ)": {"ζ = 0": [0, 0, 0, 165, 202, 217, 248, 252, 269, 269, 283, 302, 326, 354, 364, 366, 386, 405], "ζ = 1/8*": [40, 42, 61, 164, 202, 210, 247, 252, 269, 270, 279, 301, 327, 361, 364, 365, 384, 405], "ζ = 1/4*": [76, 82, 117, 159, 193, 202, 244, 251, 261, 268, 283, 299, 332, 361, 361, 373, 380, 405], "ζ = 3/8*": [107, 116, 149, 158, 176, 200, 243, 248, 250, 262, 289, 296, 339, 356, 360, 370, 389, 403], "ζ = 1/2": [132, 132, 145, 145, 193, 193, 245, 245, 251, 251, 293, 293, 348, 348, 363, 363, 398, 398]}}, "density_of_states": {"bin_width_cm-1": 25, "percent_of_modes": [0, 0, 0, 1, 2, 4, 8, 9, 8, 7, 12, 13, 3, 9, 14, 8, 2, 0]}, "mean_frequency_cm-1": 268, "mean_frequency_by_element_cm-1": {"Fe": 274, "Se": 207, "S": 323}, "debye_temperature_of_the_mean_frequency_K": 514, "widest_gap_cm-1": 6, "branch_groups": [{"branches": 12, "range_cm-1": [0, 311], "kinetic_energy_percent": {"Se": 48, "Fe": 37, "S": 15}}, {"branches": 6, "range_cm-1": [317, 434], "kinetic_energy_percent": {"S": 70, "Fe": 26}}], "zero_point_energy_meV_per_atom": 49.8, "vibrational_free_energy_meV_per_atom": {"50 K": 50, "100 K": 49, "200 K": 39, "298 K": 21, "600 K": -75, "1000 K": -260}, "vibrational_entropy_J_per_K_mol_atoms": {"50 K": 0.6, "100 K": 4.1, "200 K": 13.8, "298 K": 21.8, "600 K": 37.9, "1000 K": 50.3}, "isochoric_heat_capacity_J_per_K_mol_atoms": {"50 K": 2.0, "100 K": 9.1, "200 K": 18.3, "298 K": 21.6, "600 K": 24.0, "1000 K": 24.6}, "isochoric_specific_heat_at_298_K_J_per_g_K": 0.387, "mean_on_site_force_constant_N_per_m": {"Fe": 263, "Se": 216, "S": 206}, "rms_displacement_along_one_axis_at_298_K_Å": {"Fe": 0.054, "Se": 0.056, "S": 0.059}, "rms_displacement_along_one_axis_at_0_K_Å": {"Fe": 0.035, "Se": 0.034, "S": 0.042}, "rms_displacement_by_axis_at_298_K_Å": {"Fe": {"a": 0.055, "b": 0.052, "c": 0.053}, "Se": {"a": 0.057, "b": 0.055, "c": 0.057}, "S": {"a": 0.061, "b": 0.057, "c": 0.06}}}, "structure": {"cell": {"a": 3.482, "b": 5.588, "c": 4.611}, "sites": [["Fe", "2a", 0, 0.2378, 0], ["Se", "2a", 0, 0.6264, 0.201], ["S", "2a", 0, 0.8806, 0.785]], "relaxed_in": "r²SCAN", "starting_structure": "a calculated one from the Open Quantum Materials Database"}, "ground_state": {"method": "r²SCAN", "program": "dft", "energy_above_hull_meV_per_atom": 32, "magnetic_order": "none"}, "notes_on_the_results": {"notes": ["The zone's boundary is listed only where a wave doubles the cell. The softest mode there has 65% of its kinetic energy on Se and 31% on Fe, and moves the atoms mostly along a. Se moves furthest.", "The remaining notes are on the crystal's structure and ground state.", "Another structure of this formula, one from Alexandria in space group P2_1/c, lies 5 meV per atom below the crystal.", "At its size, the gap in r²SCAN is typically 20 to 40% too narrow, by our tests, and can be under half the real one."]}, "run_times": {"this_property": ["r²SCAN single point, 15 runs (6 atoms, 384 k-points): 25 to 38 s each on 4 vCPUs (AMD EPYC), summing to 7.3 min.", "r²SCAN single point, 57 runs: from 12 s (12 atoms, 192 k-points) to 70 s (24 atoms, 96 k-points) on 16 vCPUs (AMD EPYC), summing to 24 min.", "r²SCAN DFPT permittivity and Born charges with their ground state (6 atoms, 240 k-points, further k-points of its own for the field's response): 18 s on 16 vCPUs (AMD EPYC).", "phonopy, phonon spectrum and thermal properties from given force constants (6 atoms): 1 s on 4 vCPUs (AMD EPYC).", "phonopy, phonon density of states from given force constants (6 atoms): 1 s on 4 vCPUs (AMD EPYC).", "phonopy, phonon dispersion from given force constants (6 atoms): 1 s on 4 vCPUs (AMD EPYC).", "Together these used 7.0 vCPU-hours."]}}